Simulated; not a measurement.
{"formula": "C14H16O2Pd", "space_group": "C222_1", "property": "refractive index and optical absorption", "method": {"name": "r²SCAN+rVV10 by independent particles, moved to HSE06's gap, without excitons, local fields, phonons or spin–orbit coupling", "program": "dft", "known_error": "In our tests on three crystals of molecules or rare-gas atoms the refractive index was 6 to 9% too high, partly because their relaxed cells are denser than the measured ones."}, "notes": ["If this gap lies between the filled and the empty d levels of Pd, excitations within that shell can absorb light far below it.", "The onsets rest on HSE06's gap, which is too narrow in such crystals, and leave out excitons, which lower a real edge and so take back much of that error, or reverse it. In our two tests, that gap lay 0.3 and 0.4 eV above the measured edge of absorption.", "Coordinates of k are in the reciprocal axes of the conventional cell.", "The remaining notes are on the crystal's structure and ground state.", "In a crystal of molecules, the gap in r²SCAN+rVV10 was typically 35 to 45% narrower than by G₀W₀ in our tests."], "values": {"refractive_index_at_long_wavelengths": 1.94, "electronic_permittivity": 3.78, "refractive_index_at_589_nm": 2.07, "refractive_index_at_589_nm_by_polarisation": {"along a": 1.81, "along b": 2.37, "along c": 2.03}, "birefringence_at_long_wavelengths": 0.322, "birefringence_at_589_nm": 0.557, "abbe_number": 6.6, "onset_of_direct_absorption_at_1_per_μm_eV": 3.01, "onset_above_band_gap_eV": 0.02, "onset_of_direct_absorption_at_10_per_μm_eV": 3.01, "direct_absorption_at_589_nm_per_μm": 0, "efficiency_of_an_ideal_solar_cell_0.5_μm_thick_by_direct_absorption_percent": 4.4}, "structure": {"cell": {"a": 6.789, "b": 15.798, "c": 10.611}, "sites": [["Pd", "4b", 0, 0.1744, 0.25], ["H", "8c", 0.1104, 0.0525, 0.8108], ["H", "8c", 0.1109, 0.4337, 0.8279], ["H", "8c", 0.1583, 0.1235, 0.4654], ["H", "8c", 0.1614, 0.4866, 0.3578], ["H", "8c", 0.1807, 0.215, 0.6339], ["H", "8c", 0.1847, 0.2149, 0.8704], ["H", "8c", 0.1954, 0.1098, 0.0541], ["H", "8c", 0.2153, 0.472, 0.1163], ["C", "8c", 0.002, 0.3025, 0.1117], ["C", "8c", 0.1002, 0.0826, 0.3919], ["C", "8c", 0.1025, 0.074, 0.1184], ["C", "8c", 0.1808, 0.2927, 0.3162], ["C", "8c", 0.1829, 0.2927, 0.186], ["C", "8c", 0.2028, 0.0039, 0.1912], ["C", "8c", 0.2464, 0.471, 0.8275], ["O", "8c", 0.0034, 0.313, 0.9954]], "relaxed_in": "r²SCAN+rVV10", "starting_structure": "a measured one from the Crystallography Open Database"}, "ground_state": {"method": "r²SCAN+rVV10", "program": "dft", "energy_above_hull_meV_per_atom": 212, "magnetic_order": "none"}, "notes_on_the_results": {"notes": ["Every transition is moved up by 0.67 eV, which makes the least direct gap 3.01 eV, as in HSE06. That is also its band gap, to within 0.02 eV.", "The transition across r²SCAN+rVV10's least direct gap, at a point near k = (0.02, 0.36, 0), is allowed: its Kane energy 2|p|²/m is 1.20 eV, as a mean over polarisations (0.00 along a, 3.6 along b and 0.00 along c).", "Some polarisation reaches 1 per μm at 3.01 eV, and at 3.46 eV all of them do, a spread of 0.45 eV. By axis, it is first reached at 3.46 eV along a, 3.01 eV along b and 3.11 eV along c.", "Up to 10 eV, the mean ε₂, smoothed by 0.1 eV, has 6 peaks, of which the lowest in energy and the most prominent are 5.4 at 3.1 eV, 2.1 at 4.1 eV, 4.5 at 5.4 eV and 2.1 at 6.8 eV.", "The mean indices, the absorption, its onsets and the efficiency are from n and k averaged over the three principal polarisations, whose permittivities are the eigenvalues of the complex tensor. The electronic permittivity is the mean of those eigenvalues in the static limit, and so needn't be the mean index squared.", "Sunlight (AM1.5G) offers 1.9 mA/cm² above the band gap of 2.99 eV, of which a film 500 nm thick on a mirror, with no reflection at its front, absorbs 1.8. With only the radiative loss of a perfect absorber with that gap, a film's efficiency would be 4.4%.", "The remaining notes are on the crystal's structure and ground state.", "Its volume ends 5% smaller than in the measured structure from which it began. The calculation leaves out thermal and zero-point expansion.", "The crystal's relaxation began in space group P2_1 with 66 atoms in the primitive cell, and ended within 0.03 Å of the higher symmetry of space group C222_1."]}, "run_times": {"this_property": ["HSE06 single point with band energies (66 atoms, 24 k-points, bands at 6 k-points): 66 s on 32 vCPUs (Intel Xeon).", "r²SCAN+rVV10 single point with independent-particle optics (66 atoms, 32 k-points, 259 bands, k·p interpolation between the k-points): 33 s on 16 vCPUs (AMD EPYC).", "r²SCAN+rVV10 single point with independent-particle optics (66 atoms, 32 k-points, 1 k-point for the optics, 93 empty bands): 44 s on 16 vCPUs (Intel Xeon).", "Together these used 56 vCPU-minutes."]}}